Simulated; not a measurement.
{"formula": "Ti5Rh4Pd", "space_group": "Pmmm", "property": "magnetic ground state among collinear orders", "method": {"name": "r²SCAN", "program": "dft", "known_error": "On metals with no moment on V to Ni or in an f shell in our tests, it told rightly whether a magnet has a net moment or is an antiferromagnet in 4 of 7, gave moments to 7 of 18 that have no magnetic order, and made weak magnets' moments several times too large. Its competing phases and elements may have used any of our builds. Put on one zero, their energies agreed within 0.13 meV per atom in nine of ten, but about one magnetic run in fifty ended in another state."}, "notes": ["The moments are spins alone, and a site's is that within a sphere whose radius is about 0.4 of its atom's shortest bond.", "A label such as Ti2 counts that element's sites, in the structure's order.", "r²SCAN can give a metal moments that are too large, or that the real one lacks, and can choose the wrong order."], "caution": "Some of these results are doubtful; see the notes after them.", "values": {"magnetic_order": "antiferromagnetic", "kind_of_order_is_decided_in_this_method": true, "net_moment_μB_per_formula_unit": 0.0, "site_moments_μB": {"Ti2": [0.58, -0.58], "Rh2": [0.03, -0.03], "Pd1": [0.06, -0.06]}, "list_of_orders": [{"order": "parallel spins (0.6 μB on Ti)", "energy_meV_per_magnetic_atom": 0}, {"order": "spins opposed in none of the Ti–Ti pairs at 2.94 Å, all at 3.70 Å and none at 6.81 Å (0.6 μB on Ti)", "energy_meV_per_magnetic_atom": 0.0}, {"order": "spins opposed in none of the Ti–Ti pairs at 2.94 Å, none at 3.70 Å and all at 6.81 Å (0.6 μB on Ti)", "energy_meV_per_magnetic_atom": 6.6}, {"order": "spins opposed in none of the Ti–Ti pairs at 2.94 Å, all at 3.70 Å and half at 6.81 Å (0.5 μB on Ti)", "energy_meV_per_magnetic_atom": 6.7}]}, "structure": {"cell": {"a": 2.929, "b": 5.903, "c": 17.254}, "sites": [["Ti", "2m", 0, 0.2332, 0], ["Ti", "4u", 0, 0.2396, 0.3925], ["Ti", "4u", 0, 0.2628, 0.1963], ["Rh", "2s", 0.5, 0, 0.1087], ["Rh", "2s", 0.5, 0, 0.2864], ["Rh", "2t", 0.5, 0.5, 0.0898], ["Rh", "2t", 0.5, 0.5, 0.299], ["Pd", "1d", 0.5, 0, 0.5], ["Pd", "1h", 0.5, 0.5, 0.5]], "relaxed_in": "r²SCAN", "starting_structure": "a calculated one from the Alexandria database"}, "ground_state": {"method": "r²SCAN", "program": "dft", "energy_above_hull_meV_per_atom": 22}, "notes_on_the_results": {"notes": ["By their coarse meshes of k-points, the list's energies can be several meV off.", "The crystal's relaxation began in space group P4/mmm with 10 atoms in the primitive cell, and didn't keep that symmetry.", "Spins are parallel out to 2.93 Å, and opposed in all of the Ti2–Ti2 pairs at 3.07 Å and in none at 3.71 Å. The spins form (010) layers 2.8 to 3.1 Å apart, two up and two down. In the usual tetragonal axes of the undistorted crystal, they are (100) layers.", "This is the lowest state found from 15 collinear starts. The list's distances and energies, per magnetic atom, are from rougher runs with fewer k-points, on the structure relaxed from parallel spins. The order that ends lowest has 1/4 at 2.94 Å and none at 3.70 Å opposed. With the two compared states relaxed and with the full k-points, this state lies 10.3 meV per magnetic atom below parallel spins. The list leaves out further states, from +7.7 up. The atoms that count as magnetic here are 2/5 of the Ti.", "This order ends lower than any in the list, after a relaxation that shifts atoms by up to 0.25 Å."]}}